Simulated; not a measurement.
{"fragment": "Ta", "formula": "Ta", "covered_by": "Ta*, 25 in the cell, or 17.9 a nm²", "face": "Al₃Ta(110)", "about": "Part of a network of reactions for the thermal atomic layer deposition of Al3Ta on itself. The slab was cut from the crystal at rev-vdW-DF2's lattice (a = 3.846, c = 8.550 Å), and is 8.1 Å thick, with its lowest 57% of atoms held and Al outermost. In rev-vdW-DF2 it had the lowest surface energy of 23 endings of 9 low-index faces that aren't polar, each in its smallest cell, at chemical potentials midway between those of the film's equilibria with its two neighbouring solids. In rev-vdW-DF2's tests of this slab with Cl, CO and an adatom, a finer k-mesh than the energies' moved an energy of adsorption by up to 0.01 eV (0.7%), a wider cell (where the site was the same) by 0.01 eV (0.6%), and more held layers by 0.04 eV (2.3%), where the percentages are of those energies' mean size.", "method": "Plane-wave PAW DFT in our DFT code. rev-vdW-DF2 made the structures and vibrations, from starts that learned potentials proposed, and r²SCAN+rVV10, optB88-vdW and RPBE are single points on those structures. optB88-vdW is close kin to rev-vdW-DF2, so their agreement shows little. RPBE has no dispersion, so it binds large fragments too weakly, to the slab and to each other. A star marks what is adsorbed. Energies are electronic, with no zero-point energy unless they say so. PET-MAD ran with D3 dispersion. The slab is Al66Ta18, with its lowest 48 atoms held, in a cell of 1.40 nm² by 25 Å, with a dipole correction. Its k-mesh is 2×2 shifted for structures and 3×3 for energies, which are extrapolated from a Gaussian smearing of 0.2 eV. Each energy had a search for lower electronic states. rev-vdW-DF2's also tested for a magnet, and the other methods have spin only where it found one. In a bond or a structure the slab's atoms are marked (s) and the layer's (l), and z is from the slab's highest atom under the layer alone. Atoms count as bonded within 1.22 times the sum of their covalent radii plus 0.1 Å, and hollows of different stacking aren't told apart. Wavenumbers are with the slab held still, so by the reduced mass the stretch of a bond to one of its atoms is too low, by up to about half where that atom is much the lighter. The layer is held still too, so the stretch of a heavy atom's bond to one of its light atoms can be several times too low. The layer serves as the surface. Its atoms stay near their places in the lowest arrangement found in which all touch the slab, and none of the slab's moves by over about 1.8 Å. Each energy is taken against that layer alone. Whatever the equation names is added to the whole layer. Whether such a layer would form, or last at a process's temperature, isn't tested here.", "the_layer_alone_in_rev-vdW-DF2": {"copies_by_their_bonds": {"Ta to 1 Al": 11, "Ta to 4 Al and 1 Ta": 6, "Ta to 5 Al": 6, "Ta to 2 Al": 2}, "contacts_of_bonding_length_between_copies": {"Ta–Ta": 77}, "it_rebuilds_the_face": "It moves atoms of the slab by up to about 1.1 Å."}, "known_errors": ["Against 9 binding energies of H, O and small molecules on Ru, Rh and Ir, derived from measurements, the mean absolute error was 0.33 eV (29% of the mean size) in rev-vdW-DF2, 0.49 (43%) in r²SCAN+rVV10, 0.33 (29%) in optB88-vdW and 0.29 (25%) in RPBE. In rev-vdW-DF2, all of them were too strong. RPBE's error is mostly that of NH₃ and two alkanes, which it binds too weakly or not at all. In rev-vdW-DF2, 7 differences between them of over 0.2 eV (0.61 on average) were 25% off, and 100% had the right sign. So rev-vdW-DF2 missed our pass mark (0.2 eV and 25%, with differences under 50% off and 85% right in sign). Trends between faces are barely tested. No measured case had a halogen, a precursor or a large ligand, or was on Mo or a compound.", "That check is of clean faces. Among spectators only two values were checked, water's binding among O on Ru and CO's barrier to burning among O on Rh (with 0.44 of a layer, against the measured 0.5), and the mean absolute error was 0.18 eV (20% of the mean size) in rev-vdW-DF2, 0.33 (37%) in r²SCAN+rVV10, 0.18 (21%) in optB88-vdW and 0.27 (30%) in RPBE. These are too few for a pass.", "A lower arrangement may exist. A fragment that is no step's reactant has seldom had such a start.", "Of 161 random states and tops on covered faces, a search twice as long from another seed found one lower by over 0.1 eV for 29 (18%), by 1.12 eV at most, and only a higher one for 25. It found one for 1 of the 2 that had none.", "In 14 random cases with no spin in the narrower cells, VASP's r²SCAN+rVV10 gave the saddles' heights over their two ends within 0.008 eV of this program's on average (1.0% of their mean size), and 0.04 eV at worst."], "search": "The learned potential PET-MAD relaxed 32 starts. Another learned potential relaxed the lowest again, with more starts. DFT relaxed 3 of the proposed structures.", "reaction": "Ta(solid) → Ta*", "its_energy_eV": {"covered": {"rev-vdW-DF2": 0.22, "r²SCAN+rVV10": 0.22, "optB88-vdW": 0.21, "RPBE": 0.25, "range": "0.04 eV, 18% of their mean size (0.01 eV without RPBE)", "signs": "agree"}, "clean": {"rev-vdW-DF2": 2.2, "r²SCAN+rVV10": 2.41, "optB88-vdW": 2.14, "RPBE": 2.03}}, "rise_from_the_clean_face_eV": {"rev-vdW-DF2": -1.98, "r²SCAN+rVV10": -2.19, "optB88-vdW": -1.94, "RPBE": -1.78, "range": "0.41 eV, 21% of their mean size (0.25 eV without RPBE)", "signs": "agree"}, "in_rev-vdW-DF2": {"bonded": "Ta to 6 Ta", "bonded_on_the_clean_face": "Ta to 6 Al and 1 Ta", "bonds_to_the_slab_Å": {"Ta1–Ta(l)": [2.63, 2.64, 2.67, 2.92, 2.96, 3.2]}, "bader_charge_e": -0.27, "work_function_eV": {"the_layer_alone": 4.11, "with_it": 4.16}, "wavenumbers_cm-1": "71 107 136", "structure_Å": "Ta1 0.00 0.00 2.82; Ta(l) -0.91 2.36 1.95; Ta(l) 1.84 2.12 1.91; Ta(l) 2.23 -2.06 1.80; Ta(l) 0.64 0.04 0.27; Ta(l) -2.03 -0.01 0.73; Ta(l) -0.84 -2.33 1.95"}, "run_times": ["a search for a fragment's layers with the learned potential PET-MAD (114 atoms): 4,065 s on 16 vCPUs (AMD EPYC).", "anneals by molecular dynamics, and relaxations with a learned potential, and not DFT (109 atoms): 120 s on one shared H100.", "relaxations with a learned potential, and not DFT, 2 runs (109 to 110 atoms): 1 to 8 s each on one shared H100.", "rev-vdW-DF2 relaxation of a slab in our DFT code, 5 runs (109 to 110 atoms): 115 to 547 s each on 16 vCPUs (AMD EPYC, Intel Xeon).", "rev-vdW-DF2 single point on a slab in our DFT code, with a search for lower electronic states, 3 runs (109 to 110 atoms): 117 to 1,009 s each on 16 vCPUs (AMD EPYC, Intel Xeon).", "a search for a fragment's poses with the learned potential PET-MAD (110 atoms): 115 s on 16 vCPUs (AMD EPYC).", "r²SCAN+rVV10 single point on a slab in our DFT code, with a search for lower electronic states, 2 runs (109 to 110 atoms): 439 to 897 s each on 16 vCPUs (AMD EPYC, Intel Xeon).", "optB88-vdW single point on a slab in our DFT code, with a search for lower electronic states, 2 runs (109 to 110 atoms): 124 to 156 s each on 16 vCPUs (AMD EPYC, Intel Xeon).", "RPBE single point on a slab in our DFT code, with a search for lower electronic states, 2 runs (109 to 110 atoms): 93 to 275 s each on 16 vCPUs (AMD EPYC, Intel Xeon).", "rev-vdW-DF2 force constants of an adsorbate by finite differences in our DFT code (110 atoms): 214 s on 16 vCPUs (Intel Xeon)."]}